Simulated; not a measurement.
{"formula": "LaScGeO5", "space_group": "C2/c", "property": "spin–orbit splittings at the band edges", "method": {"name": "r²SCAN with spin–orbit coupling", "program": "dft", "known_error": "In our tests on 11 semiconductors with no atom heavier than tellurium, r²SCAN's split-off energies were typically 5% under the measured ones (in Carrier and Wei, arXiv:cond-mat/0403409), while its gaps are usually too narrow, and its spin splittings have had only one test against measurement (Sakano et al., arXiv:1205.3005)."}, "notes": ["The bands, and so the gap, were made self-consistent with spin–orbit coupling, with no atom moved.", "The crystal has an inversion, which with time reversal keeps every level twofold, so no band's spins are split.", "The remaining notes are on the crystal's structure and ground state.", "The gap in r²SCAN is typically 20 to 30% too narrow, by our tests."], "values": {"r²SCAN_gap_without_the_coupling_eV": 4.56, "r²SCAN_gap_with_the_coupling_eV": 4.56, "valence_top_at": "Γ", "conduction_bottom_at": "Γ", "valence_spin_splitting_meV": 0, "valence_spin_splitting_coefficient_α_eV_Å": 0, "conduction_spin_splitting_meV": 0, "conduction_spin_splitting_coefficient_α_eV_Å": 0}, "structure": {"cell": {"a": 6.872, "b": 9.302, "c": 7.276, "beta": 111.63}, "sites": [["La", "4e", 0, 0.3281, 0.25], ["Sc", "4a", 0, 0, 0], ["Ge", "4e", 0, 0.6785, 0.25], ["O", "4e", 0, 0.087, 0.25], ["O", "8f", 0.1109, 0.2124, 0.6165], ["O", "8f", 0.1757, 0.4372, 0.9249]], "relaxed_in": "r²SCAN", "starting_structure": "a calculated one from the Alexandria database"}, "ground_state": {"method": "r²SCAN", "program": "dft", "energy_above_hull_meV_per_atom": 9, "magnetic_order": "none"}, "notes_on_the_results": {"notes": ["Without the coupling, neither edge is a threefold level that lies clear of the other bands, so no split-off energy is given."]}, "run_times": {"this_property": ["r²SCAN+SOC single point with band energies (16 atoms, 45 k-points, with a search for the band edges over many further k-points): 25 s on 16 vCPUs (AMD EPYC)."]}}